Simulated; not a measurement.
{"formula": "NaSrAg2Te4", "space_group": "I4mm", "property": "Bader charges", "method": {"name": "r²SCAN+rVV10, with Bader's analysis of the density", "program": "our DFT code", "known_error": "In our tests on over 100 crystals, our DFT code's and VASP's mean charges of an element differed by 0.01 e in the median, and by about 0.3 e at most, in perchlorates, where our DFT code's match a calculation with all the electrons."}, "notes": ["Sites are numbered by element in the order of the structure's list, and are given only where an element's atoms differ by 0.05 e or more.", "A Bader charge is not an oxidation state: in a salt it's usually smaller, and in an alloy it also counts how the atoms share the space.", "Our own script averages the atoms' charges, and gives any maximum of the density on a bond between two like atoms of a non-metal or metalloid to those atoms.", "Electrons between the atoms, as in an electride, count as an atom's unless the density has a maximum there.", "The values leave out spin–orbit coupling."], "structure": {"cell": {"a": 4.424, "c": 22.753}, "sites": [["Na", "2a", 0, 0, 0], ["Ag", "4b", 0, 0.5, 0.1227], ["Sr", "2a", 0, 0, 0.7593], ["Te", "2a", 0, 0, 0.2091], ["Te", "2a", 0, 0, 0.544], ["Te", "4b", 0, 0.5, 0.3773]], "relaxed_in": "r²SCAN+rVV10", "starting_structure": "a calculated one, made by putting other elements into a structure from the Materials Project or the Crystallography Open Database and relaxing it with the learned potential PET-OMat"}, "values": {"mean_charges_e": {"Na": 0.87, "Ag": 0.09, "Sr": 1.45, "Te": -0.62}, "charges_of_unlike_sites_e": {"Te1": -0.96, "Te2": -0.72, "Te3": -0.4}, "mean_basin_volumes_Å3": {"Na": 10.3, "Ag": 21.2, "Sr": 19.5, "Te": 37.6}}, "ground_state": {"method": "r²SCAN+rVV10", "program": "our DFT code", "energy_above_hull_meV_per_atom": 9, "magnetic_order": "none"}, "notes_on_the_results": {"notes": ["The remaining notes are on the crystal's structure and ground state.", "Spin–orbit coupling takes the ground state's density of states at the Fermi level from 0.20 to 0.16 per eV per atom."]}, "run_times": {"this_property": ["Our DFT code, r²SCAN+rVV10 single point with Bader charges (8 atoms, 512 k-points): 38 s on 4 vCPUs (AMD EPYC)."]}}